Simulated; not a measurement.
{"fragment": "Al(C2H5)3", "formula": "AlC6H15", "covered_by": "C2H5*, 9 in the cell, or 6.6 a nm²", "face": "γ-TiAl(110)", "about": "Part of a network of reactions for the thermal atomic layer deposition of TiAl on itself. The slab was cut from the crystal at rev-vdW-DF2's lattice (a = 2.808, c = 4.064 Å), and is 8.4 Å thick, with its lowest 57% of atoms held and Al outermost. Its indices are those of the usual four-atom cell, whose a is √2 times that one. In rev-vdW-DF2 it had the lowest surface energy, by only 1 to 3%, of 8 endings of 5 low-index faces that aren't polar, each in its smallest cell, at chemical potentials midway between those of the film's equilibria with its two neighbouring solids. In rev-vdW-DF2's tests of this slab with Cl, CO and an adatom, a finer k-mesh than the energies' moved an energy of adsorption by up to 0.02 eV (1.3%), a wider cell (where the site was the same) by 0.02 eV (1.4%), and more held layers by 0.09 eV (6.0%), where the percentages are of those energies' mean size. The film is taken to be this form of the crystal, though it may grow in another, or be amorphous. The clean slab has no moment in rev-vdW-DF2, but r²SCAN+rVV10 has a magnetic state that is 5 meV an atom lower, which isn't used.", "method": "Plane-wave PAW DFT in our DFT code. rev-vdW-DF2 made the structures and vibrations, from starts that learned potentials proposed, and r²SCAN+rVV10, optB88-vdW and RPBE are single points on those structures. optB88-vdW is close kin to rev-vdW-DF2, so their agreement shows little. RPBE has no dispersion, so it binds large fragments too weakly, to the slab and to each other. A star marks what is adsorbed. Energies are electronic, with no zero-point energy unless they say so. PET-MAD ran with D3 dispersion. The slab is Al48Ti36, with its lowest 48 atoms held, in a cell of 1.37 nm² by 30 Å, with a dipole correction. Its k-mesh is 2×2 shifted for structures and 3×3 for energies, which are extrapolated from a Gaussian smearing of 0.2 eV. Each energy had a search for lower electronic states. rev-vdW-DF2's also tested for a magnet, and the other methods have spin only where it found one. In a bond or a structure the slab's atoms are marked (s) and the layer's (l), and z is from the slab's highest atom under the layer alone. Atoms count as bonded within 1.22 times the sum of their covalent radii plus 0.1 Å, and hollows of different stacking aren't told apart. Wavenumbers are with the slab held still, so by the reduced mass the stretch of a bond to one of its atoms is too low, by up to about half where that atom is much the lighter. The layer is held still too, so the stretch of a heavy atom's bond to one of its light atoms can be several times too low. The layer's copies are spectators, and whatever the equation names is added to them. Every structure has that same count, which stay whole on the slab but are arranged anew, and its energy is taken against the layer alone, as its own search arranged it, which needn't be the lowest way. What is added can squeeze the spectators into the rest of a small cell, which can cost more than on a wide face at this coverage. Only a metal atom that is added, bare or in a complex, may bond to spectators, and not if one of its ligands is their like. Any other bond to one counts as another species, and so as another step. Whether such a layer would form, or last at a process's temperature, isn't tested here.", "the_layer_alone_in_rev-vdW-DF2": {"copies_by_their_bonds": {"C to 1 Al": 7, "C to 1 Al and 2 Ti; H to 1 Ti (×2)": 2}, "it_rebuilds_the_face": "It moves atoms of the slab by up to about 1.4 Å."}, "known_errors": ["Against 9 binding energies of H, O and small molecules on Ru, Rh and Ir, derived from measurements, the mean absolute error was 0.33 eV (29% of the mean size) in rev-vdW-DF2, 0.49 (43%) in r²SCAN+rVV10, 0.33 (29%) in optB88-vdW and 0.29 (25%) in RPBE. In rev-vdW-DF2, all of them were too strong. RPBE's error is mostly that of NH₃ and two alkanes, which it binds too weakly or not at all. In rev-vdW-DF2, 7 differences between them of over 0.2 eV (0.61 on average) were 25% off, and 100% had the right sign. So rev-vdW-DF2 missed our pass mark (0.2 eV and 25%, with differences under 50% off and 85% right in sign). Trends between faces are barely tested. No measured case had a halogen, a precursor or a large ligand, or was on Mo or a compound.", "In all 26 whole reactions that were checked against tabulated enthalpies (of metal halides, carbonyls and RuO₄), all four methods put the way from the gaseous precursor to the film too far uphill, by a mean 1.6 to 1.9 eV a molecule (47% to 57% of the mean size). Their spread doesn't show this error, and how it's shared among the steps is unknown.", "That check is of clean faces. Among spectators only two values were checked, water's binding among O on Ru and CO's barrier to burning among O on Rh (with 0.44 of a layer, against the measured 0.5), and the mean absolute error was 0.18 eV (20% of the mean size) in rev-vdW-DF2, 0.33 (37%) in r²SCAN+rVV10, 0.18 (21%) in optB88-vdW and 0.27 (30%) in RPBE. These are too few for a pass.", "A lower arrangement may exist. A fragment that is no step's reactant has seldom had such a start.", "Of 161 random states and tops on covered faces, a search twice as long from another seed found one lower by over 0.1 eV for 29 (18%), by 1.12 eV at most, and only a higher one for 25. It found one for 1 of the 2 that had none.", "In 14 random cases with no spin in the narrower cells, VASP's r²SCAN+rVV10 gave the saddles' heights over their two ends within 0.008 eV of this program's on average (1.0% of their mean size), and 0.04 eV at worst."], "search": "The learned potential PET-MAD relaxed 112 starts, and then 192 changes to the lowest. The starts brought the free molecule down onto the layer or into a hole in it, or took its poses from the clean face, so a lower form may lie behind a barrier. Some were set aside, as one of the slab's atoms left its site (19 starts); two spectators came within bonding distance (8 starts); it bonded to a spectator (5 starts); it broke up (2 starts). Another learned potential relaxed the lowest again. DFT relaxed 5 of the proposed structures.", "reaction": "Al(C2H5)3(g) → Al(C2H5)3*", "its_energy_eV": {"covered": {"rev-vdW-DF2": -0.66, "r²SCAN+rVV10": -0.69, "optB88-vdW": -0.9, "RPBE": 0.37, "range": "1.27 eV, 194% of their mean size (0.24 eV without RPBE)", "signs": "differ, but only by RPBE's"}, "clean": {"rev-vdW-DF2": -1.15, "r²SCAN+rVV10": -1.34, "optB88-vdW": -1.14, "RPBE": 0.12}}, "rise_from_the_clean_face_eV": {"rev-vdW-DF2": 0.49, "r²SCAN+rVV10": 0.65, "optB88-vdW": 0.24, "RPBE": 0.25, "range": "0.41 eV, 101% of their mean size (0.41 eV without RPBE)", "signs": "agree"}, "in_rev-vdW-DF2": {"bonded": "it lies clear of the slab", "bonded_on_the_clean_face": "Al to 2 Al and 1 Ti; C to 1 Al (×2)", "bonds_to_the_slab_Å": "none, and the nearest contact is 4.71 Å", "own_bonds_Å": {"Al1–C2": 1.98, "C2–C5": 1.54, "Al1–C9": 1.98, "C9–C12": 1.54, "Al1–C16": 1.98, "C16–C19": 1.54}, "bader_charge_e": -0.0, "bader_charges_e": {"Al1": 2.22, "C2": -0.66, "C5": 0.04, "C9": -0.67, "C12": 0.04, "C16": -0.66, "C19": 0.04}, "work_function_eV": {"the_layer_alone": 4.17, "with_it": 4.31}, "wavenumbers_cm-1": "39 44 54 65 80 83 86 99 103 111 120 140 181 204 217 251 297 312 464 518 529 609 634 637 884 889 911 925 935 938 981 991 992 1173 1179 1182 1208 1212 1216 1360 1365 1366 1389 1392 1397 1442 1444 1446 1455 1456 1458 2883 2894 2901 2912 2918 2919 2919 2927 2928 2960 2968 2968 2982 2983 2989", "to_the_nearest_spectators_Å": ["H17–H(l) 2.32", "Al1–H(l) 2.35", "H4–H(l) 2.41"], "structure_Å": "Al1 0.00 0.00 5.27; C2 -0.07 1.97 5.10; H3 0.41 2.41 6.00; H4 0.59 2.28 4.27; C5 -1.47 2.58 4.93; H6 -1.98 2.17 4.04; H7 -2.12 2.36 5.79; H8 -1.45 3.68 4.81; C9 1.74 -0.94 5.24; H10 1.82 -1.51 4.29; H11 1.73 -1.72 6.03; C12 2.98 -0.04 5.41; H13 3.04 0.72 4.61; H14 2.96 0.50 6.37; H15 3.93 -0.61 5.38; C16 -1.64 -1.00 5.76; H17 -2.53 -0.45 5.39; H18 -1.73 -0.94 6.86; C19 -1.69 -2.47 5.33; H20 -0.84 -3.04 5.72; H21 -2.61 -2.98 5.67; H22 -1.66 -2.57 4.23; H(l) -3.78 -1.32 3.63; H(l) -1.03 -0.30 3.18; H(l) 0.79 3.84 2.44"}, "notes": ["Al(C2H5)3* is bound differently on the clean face (Al to 2 Al and 1 Ti; C to 1 Al (×2)), so the two faces' values are of unlike states."], "doubts": ["Some of these results are doubtful; see the notes after them."], "notes_on_the_results": {"doubts": ["Al(C2H5)3*, with the layer, moves an atom of the slab by about 1.35 Å, so it doesn't simply lie on the face as that was cut.", "In rev-vdW-DF2 1 of 5 starts of Al(C2H5)3* didn't stay as they were. The lowest of those moved an atom of the surface by 2.8 Å, 1.13 eV above the given state.", "In rev-vdW-DF2 2 of 5 starts of Al(C2H5)3* on the clean face didn't stay as they were. The lowest of those became Al(C2H5)* + 2 C2H5*, 0.29 eV below the given state, which may be short-lived.", "On PET-MAD 59 of 112 starts of Al(C2H5)3* on the clean face broke up, so it may split as it lands. Its state is only the lowest that stayed whole."]}, "run_times": ["a search for a fragment's layers with the learned potential PET-MAD (182 atoms): 8,131 s on 16 vCPUs (AMD EPYC).", "anneals by molecular dynamics, and relaxations with a learned potential, and not DFT (147 atoms): 135 s on one shared H100.", "relaxations with a learned potential, and not DFT, 2 runs (147 to 169 atoms): 2 to 5 s each on one shared H100.", "rev-vdW-DF2 relaxation of a slab in our DFT code, 9 runs (147 to 169 atoms): 289 to 1,348 s each on 16 vCPUs (AMD EPYC, Intel Xeon).", "rev-vdW-DF2 single point on a slab in our DFT code, with a search for lower electronic states, 6 runs (147 to 169 atoms): 41 to 575 s each on 16 vCPUs (AMD EPYC, Intel Xeon).", "a search for a fragment's poses with the learned potential PET-MAD (106 atoms): 2,260 s on 16 vCPUs (AMD EPYC).", "a search for a fragment's poses among spectators with the learned potential PET-MAD (169 atoms): 6,322 s on 16 vCPUs (Intel Xeon).", "r²SCAN+rVV10 single point on a slab in our DFT code, with a search for lower electronic states, 4 runs (147 to 169 atoms): 172 to 363 s each on 16 vCPUs (AMD EPYC, Intel Xeon).", "optB88-vdW single point on a slab in our DFT code, with a search for lower electronic states, 4 runs (147 to 169 atoms): 56 to 160 s each on 16 vCPUs (AMD EPYC, Intel Xeon).", "RPBE single point on a slab in our DFT code, with a search for lower electronic states, 4 runs (147 to 169 atoms): 66 to 155 s each on 16 vCPUs (AMD EPYC, Intel Xeon).", "rev-vdW-DF2 force constants of an adsorbate by finite differences in our DFT code, 4 runs (169 atoms): 520 to 956 s each on 16 vCPUs (AMD EPYC, Intel Xeon).", "rev-vdW-DF2 relaxation with a molecule's height held in our DFT code, with the learned potential PET-MAD choosing the steps (169 atoms): 368 s on 16 vCPUs (AMD EPYC)."]}